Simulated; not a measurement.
{"material": "amorphous SiO₂/largely crystalline HfO₂ with an oxide layer of 75% Nd and 25% In", "family": "dipole layers between amorphous silica and largely crystalline hafnia", "design": {"dopant": "In", "codopant": "Nd", "share": 75}, "added_cations_1e14_per_cm2": {"In": 1.81, "Nd": 5.44}, "method": "Learned potentials made this structure. NEP89 quenched the two films, and PET-MAD relaxed them, and then, with every mass set to 25 u, melted the middle of the stack at 5000 K, held it at 3200 K for 4.5 ps, cooled it to 1400 K in 9 ps and then to 100 K, and relaxed it. r²SCAN in our DFT code at 500 eV (PAW, Γ point, dipole correction) then relaxed it for up to 12 steps, towards 0.12 eV/Å. Atoms tagged 0 stayed where the potentials put them, and those tagged 2 moved as one body. The undoped stacks' and crystalline oxides' values were calculated beforehand in our DFT code, with the same PAW files. A threshold shift is the vacuum step of a blank, which is the same stack with a layer of HfO₂, less this stack's. The learned potential is poor for open 4f shells, so it melted La in place of Nd, and only the DFT relaxation tells the two apart. There Nd is trivalent, with its 4f electrons held in the core, so their levels are left out of the gap.", "check_against_measurements": "This method missed its check: for six elements, differences between mean shifts were 0.32 V off, where 0.25 was allowed and predicting no change gives 0.44. That supports a large change's direction, and not its size. The other quantities are unchecked. No measured shift was compared for In. No measured shift was compared for Nd.", "limits": "There is no silicon channel, gate metal or fixed charge, and the layer was put at the interface by hand. The potentials have no explicit long-range electrostatics. PET-MAD's energies favour large dipoles more than r²SCAN's do, so it probably exaggerates differences between layers. The slab's free faces can set its gap. The melt's height is fixed by an assumed volume for each oxide, which the added thickness mostly repeats.", "note": "This is one small glass. Its step scatters from glass to glass by 0.6 to 1.2 V, depending on the layer, so only the mean of many is a prediction. A state's shares are as our DFT code divides it among the atoms, and another division would give other shares.", "caution": "Some of these results are doubtful; see the notes after them.", "zero_of_the_shifts": "The blank only adds HfO₂ to HfO₂, which should shift nothing, yet its vacuum step lies 0.26 ± 0.05 V from that of the stack with no layer, for an unknown cause. So the zero of these shifts is unsure by about that much, and those from the blank were mostly more negative than the measured ones.", "threshold_shift_of_all_cells_V": {"mean": -0.506, "standard_error": 0.07, "cells": 128, "mean_from_the_stack_with_no_layer": -0.242}, "r2SCAN": {"vacuum_step_hafnia_less_silica_eV": -1.353, "slab_gap_eV": 2.954, "highest_filled_state_shares": {"Si": 0.0, "O": 0.93, "Hf": 0.01, "Nd": 0.06, "In": 0.0}, "lowest_empty_state_shares": {"Si": 0.02, "O": 0.54, "Hf": 0.04, "Nd": 0.07, "In": 0.33}, "threshold_shift_V": -0.263, "largest_force_left_eV_per_angstrom": 0.084, "dopants": {"In": {"effective_coordination_number": 3.97, "oxygen_bond_angstrom": 2.062, "share_of_its_oxygens_on_Si": 0.14, "share_of_its_oxygens_on_Hf": 0.57}, "Nd": {"effective_coordination_number": 4.89, "oxygen_bond_angstrom": 2.365, "share_of_its_oxygens_on_Si": 0.28, "share_of_its_oxygens_on_Hf": 0.64}}, "Si_O_Si_bridges": 46, "oxygens_on_one_Si": 5, "O_O_bonds": 0}, "structure_from_the_learned_potentials": {"cell_angstrom": [10.5, 10.5, 29.0], "elements": "Si O Si O O O O O O Si O O O O Si Si O Si O Si O O O O Si O Si Si O O Si O O Si Si Si O O O Si O Si O O O Si Si Si Si O O O O O O O O O O O Si Si O O Si O O Si O O O O Hf O O O O O O O O O O O Hf Hf Hf O Hf O O O O O Hf Hf O O Hf O Hf O O O Hf O O O O Hf Hf O O Hf O O O O Hf Hf O O Hf Hf O O Hf O O Hf O O O Hf Hf O O O Hf O Hf O Hf O O O Nd O O Nd O O In O O In O Nd O Nd Nd Nd O O", "tags": "11101010110010101110000110000110000010011010110111100110111000100001110011112122211211121222111221212222121122212221211121121112211112211221222211111111111111111111", "positions_angstrom": [[5.367, 10.004, 10.966], [0.074, 0.728, 10.098], [2.63, 8.79, 11.556], [9.895, 1.526, 6.032], [5.904, 2.642, 12.271], [2.95, 8.216, 5.31], [3.396, 8.226, 12.921], [3.954, 6.67, 8.734], [4.422, 4.257, 13.837], [0.173, 0.281, 11.658], [7.539, 0.433, 5.263], [5.524, 9.154, 5.234], [1.415, 9.821, 11.968], [8.316, 4.594, 7.675], [8.016, 9.303, 11.344], [4.426, 3.384, 8.557], [1.294, 4.06, 13.058], [7.237, 4.414, 8.884], [1.677, 2.663, 10.495], [0.412, 2.685, 6.574], [1.203, 8.597, 7.221], [1.874, 0.763, 8.199], [1.94, 2.366, 6.158], [7.48, 5.712, 9.833], [8.312, 6.104, 11.183], [10.326, 4.081, 6.01], [7.068, 9.426, 5.705], [8.041, 10.284, 8.304], [0.317, 2.795, 8.203], [5.374, 8.764, 9.896], [1.644, 2.713, 12.165], [9.375, 7.399, 7.255], [2.1, 6.208, 6.804], [9.219, 7.242, 5.638], [4.06, 9.236, 5.964], [2.875, 1.327, 7.009], [1.894, 0.84, 14.907], [3.12, 4.274, 8.229], [8.546, 5.795, 5.312], [4.562, 2.761, 13.318], [6.601, 9.746, 12.047], [1.636, 7.568, 6.031], [8.133, 7.71, 11.478], [5.764, 4.244, 8.204], [7.247, 3.126, 9.946], [5.946, 2.444, 10.654], [8.265, 1.59, 6.14], [4.112, 8.271, 8.985], [0.636, 6.801, 10.383], [4.563, 3.112, 10.136], [7.904, 9.877, 9.843], [0.289, 7.352, 5.105], [3.415, 0.221, 5.965], [9.917, 5.903, 10.97], [1.625, 7.294, 11.57], [9.588, 9.929, 7.968], [7.795, 5.196, 12.397], [5.816, 0.892, 10.241], [9.254, 10.076, 12.086], [7.849, 1.303, 7.719], [10.303, 8.498, 8.018], [2.657, 5.803, 8.278], [1.45, 5.896, 9.332], [7.112, 9.356, 7.337], [8.732, 4.411, 6.131], [4.313, 8.902, 7.515], [8.168, 8.371, 5.103], [1.019, 1.759, 9.258], [2.711, 0.948, 17.889], [10.477, 8.06, 9.573], [4.19, 2.051, 7.655], [7.878, 3.098, 5.638], [1.28, 7.648, 16.758], [0.167, 2.723, 18.68], [7.765, 8.386, 17.028], [5.077, 9.502, 16.146], [0.772, 4.233, 23.896], [4.248, 0.966, 20.177], [4.274, 4.234, 23.896], [0.773, 9.483, 23.896], [9.525, 1.824, 21.887], [7.959, 2.854, 19.475], [2.395, 6.143, 17.982], [7.774, 9.482, 23.896], [4.05, 9.945, 17.967], [0.303, 4.467, 14.913], [6.158, 6.928, 19.709], [4.275, 9.482, 23.896], [2.49, 7.176, 19.764], [6.024, 9.799, 22.076], [6.022, 1.826, 21.887], [9.525, 9.799, 22.076], [3.2, 8.916, 19.441], [0.053, 8.88, 15.848], [5.835, 7.694, 16.426], [2.523, 8.332, 23.467], [4.27, 7.042, 23.834], [9.617, 2.894, 15.255], [9.525, 3.082, 23.469], [5.589, 3.391, 18.451], [4.274, 5.667, 22.366], [7.776, 4.233, 23.897], [7.776, 7.04, 23.837], [4.275, 1.792, 23.843], [1.042, 4.504, 18.41], [2.523, 4.551, 22.078], [6.832, 3.97, 15.58], [5.625, 8.491, 18.513], [9.525, 4.546, 22.074], [6.024, 3.082, 23.47], [9.525, 8.331, 23.467], [7.66, 0.466, 20.273], [0.774, 7.04, 23.84], [4.275, 0.42, 22.371], [2.518, 7.078, 21.882], [9.168, 0.313, 18.145], [0.775, 1.792, 23.842], [8.514, 0.232, 15.076], [7.507, 9.726, 18.489], [9.573, 6.933, 19.689], [2.526, 1.83, 21.888], [0.59, 7.946, 18.782], [9.462, 1.508, 19.732], [2.524, 3.084, 23.471], [0.82, 5.791, 20.261], [7.783, 5.739, 20.155], [2.431, 1.746, 19.676], [6.025, 4.55, 22.078], [6.025, 7.075, 21.884], [6.092, 1.93, 19.68], [1.434, 3.965, 16.511], [2.713, 3.626, 19.131], [9.781, 5.617, 18.145], [7.775, 0.417, 22.369], [0.773, 5.669, 22.366], [6.117, 6.05, 17.828], [0.79, 0.686, 20.285], [7.774, 1.79, 23.838], [0.775, 0.419, 22.37], [1.477, 6.298, 15.217], [7.776, 5.666, 22.367], [9.527, 7.075, 21.884], [6.024, 8.332, 23.466], [2.525, 9.803, 22.079], [2.718, 8.901, 16.711], [4.483, 6.434, 15.659], [4.199, 4.539, 17.042], [3.16, 2.263, 12.612], [9.33, 5.741, 15.123], [7.566, 2.002, 14.346], [5.058, 1.686, 14.419], [5.978, 0.57, 18.2], [8.659, 8.684, 15.194], [7.961, 8.221, 19.75], [2.837, 8.693, 9.9], [7.425, 5.521, 14.354], [6.984, 7.521, 14.683], [7.808, 4.339, 17.734], [4.295, 6.196, 20.172], [3.605, 10.238, 14.34], [3.076, 6.118, 13.632], [0.309, 0.958, 16.285], [3.927, 10.138, 11.648], [0.425, 1.65, 12.515]]}, "structure_after_r2SCAN": {"cell_angstrom": [10.5, 10.5, 29.0], "elements": "Si O Si O O O O O O Si O O O O Si Si O Si O Si O O O O Si O Si Si O O Si O O Si Si Si O O O Si O Si O O O Si Si Si Si O O O O O O O O O O O Si Si O O Si O O Si O O O O Hf O O O O O O O O O O O Hf Hf Hf O Hf O O O O O Hf Hf O O Hf O Hf O O O Hf O O O O Hf Hf O O Hf O O O O Hf Hf O O Hf Hf O O Hf O O Hf O O O Hf Hf O O O Hf O Hf O Hf O O O Nd O O Nd O O In O O In O Nd O Nd Nd Nd O O", "tags": "11101010110010101110000110000110000010011010110111100110111000100001110011112122211211121222111221212222121122212221211121121112211112211221222211111111111111111111", "positions_angstrom": [[5.345, 10.003, 10.969], [0.052, 0.701, 10.052], [2.6, 8.706, 11.53], [9.895, 1.526, 6.032], [5.9, 2.57, 12.268], [2.95, 8.216, 5.31], [3.365, 8.109, 12.871], [3.954, 6.67, 8.734], [4.359, 4.13, 13.807], [0.169, 0.235, 11.606], [7.539, 0.433, 5.263], [5.524, 9.154, 5.234], [1.386, 9.745, 11.901], [8.316, 4.594, 7.675], [7.997, 9.301, 11.327], [4.426, 3.384, 8.557], [1.294, 4.023, 12.886], [7.23, 4.429, 8.874], [1.709, 2.624, 10.422], [0.412, 2.685, 6.574], [1.203, 8.597, 7.221], [1.874, 0.763, 8.199], [1.94, 2.366, 6.158], [7.437, 5.779, 9.745], [8.245, 6.11, 11.123], [10.326, 4.081, 6.01], [7.068, 9.426, 5.705], [8.041, 10.284, 8.304], [0.317, 2.795, 8.203], [5.37, 8.756, 9.904], [1.651, 2.642, 12.075], [9.375, 7.399, 7.255], [2.1, 6.208, 6.804], [9.219, 7.242, 5.638], [4.06, 9.236, 5.964], [2.875, 1.327, 7.009], [1.745, 0.644, 14.699], [3.12, 4.274, 8.229], [8.546, 5.795, 5.312], [4.512, 2.638, 13.282], [6.597, 9.778, 12.04], [1.636, 7.568, 6.031], [8.099, 7.71, 11.473], [5.764, 4.244, 8.204], [7.244, 3.145, 9.947], [5.946, 2.441, 10.643], [8.265, 1.59, 6.14], [4.118, 8.268, 8.983], [0.587, 6.756, 10.348], [4.572, 3.139, 10.142], [7.877, 9.882, 9.833], [0.289, 7.352, 5.105], [3.415, 0.221, 5.965], [9.85, 5.883, 10.923], [1.594, 7.219, 11.529], [9.588, 9.929, 7.968], [7.666, 5.135, 12.237], [5.772, 0.893, 10.222], [9.243, 10.065, 12.05], [7.849, 1.303, 7.719], [10.303, 8.498, 8.018], [2.657, 5.803, 8.278], [1.423, 5.864, 9.303], [7.112, 9.356, 7.337], [8.732, 4.411, 6.131], [4.313, 8.902, 7.515], [8.168, 8.371, 5.103], [1.002, 1.734, 9.233], [2.564, 0.68, 17.598], [10.468, 8.05, 9.565], [4.19, 2.051, 7.655], [7.878, 3.098, 5.638], [1.166, 7.455, 16.471], [0.059, 2.368, 18.365], [7.63, 8.026, 16.78], [4.964, 9.279, 15.915], [0.589, 3.906, 23.58], [4.064, 0.625, 19.839], [4.091, 3.906, 23.58], [0.59, 9.155, 23.58], [9.342, 1.496, 21.57], [7.803, 2.506, 19.128], [2.22, 5.847, 17.682], [7.591, 9.154, 23.579], [3.907, 9.696, 17.741], [0.129, 4.305, 14.65], [5.974, 6.66, 19.424], [4.092, 9.154, 23.58], [2.318, 6.845, 19.47], [5.842, 9.472, 21.76], [5.839, 1.499, 21.57], [9.342, 9.471, 21.759], [3.026, 8.573, 19.134], [-0.072, 8.678, 15.574], [5.649, 7.447, 16.159], [2.34, 8.004, 23.151], [4.088, 6.714, 23.518], [9.481, 2.658, 14.892], [9.342, 2.755, 23.152], [5.381, 3.127, 18.228], [4.091, 5.339, 22.05], [7.593, 3.905, 23.58], [7.593, 6.713, 23.52], [4.092, 1.465, 23.527], [0.838, 4.201, 18.105], [2.341, 4.224, 21.762], [6.753, 3.66, 15.414], [5.474, 8.24, 18.259], [9.342, 4.219, 21.758], [5.841, 2.754, 23.153], [9.342, 8.004, 23.151], [7.503, 0.142, 19.968], [0.591, 6.713, 23.524], [4.093, 0.092, 22.054], [2.335, 6.75, 21.566], [9.059, -0.04, 17.856], [0.592, 1.464, 23.526], [8.364, -0.072, 14.939], [7.368, 9.422, 18.19], [9.39, 6.621, 19.372], [2.343, 1.502, 21.572], [0.402, 7.626, 18.471], [9.312, 1.171, 19.408], [2.341, 2.756, 23.155], [0.63, 5.476, 19.952], [7.574, 5.426, 19.84], [2.233, 1.471, 19.35], [5.842, 4.222, 21.762], [5.842, 6.747, 21.568], [5.922, 1.633, 19.372], [1.256, 3.744, 16.215], [2.528, 3.364, 18.83], [9.549, 5.256, 17.883], [7.592, 0.089, 22.053], [0.591, 5.341, 22.05], [5.891, 5.777, 17.556], [0.625, 0.362, 19.983], [7.591, 1.463, 23.522], [0.593, 0.092, 22.053], [1.3, 6.108, 14.939], [7.593, 5.338, 22.051], [9.344, 6.747, 21.568], [5.841, 8.004, 23.15], [2.342, 9.476, 21.763], [2.608, 8.692, 16.413], [4.234, 6.237, 15.466], [3.976, 4.331, 16.854], [3.145, 2.164, 12.528], [9.154, 5.577, 14.874], [7.42, 1.716, 14.204], [4.964, 1.501, 14.331], [5.857, 0.299, 17.895], [8.53, 8.356, 14.952], [7.792, 7.916, 19.474], [2.83, 8.669, 9.882], [7.216, 5.244, 14.194], [6.776, 7.259, 14.442], [7.532, 4.105, 17.567], [4.115, 5.875, 19.866], [3.516, 10.09, 14.239], [2.956, 5.962, 13.462], [0.053, 0.724, 15.954], [3.915, 10.085, 11.673], [0.426, 1.612, 12.428]]}, "notes_on_the_results": {"known_limit": "Where our DFT code holds a lanthanide's 4f shell in the core, it uses pslibrary's PAW files with an added f projector. That projector was set by agreement with VASP, so a repeat in VASP isn't wholly independent. "}, "run_times": ["melt and quench of 2 cells with the learned potential PET-MAD, 64 runs (164 atoms): 2,383 to 6,488 s each on 4 vCPUs (AMD EPYC, Intel Xeon).", "r²SCAN relaxation in our DFT code, 128 runs (164 atoms): 178 to 1,226 s each on 16 vCPUs (AMD EPYC, Intel Xeon).", "HSE06 single point in our DFT code, 4 runs (164 atoms): 500 to 1,017 s each on 16 vCPUs (AMD EPYC, Intel Xeon)."]}